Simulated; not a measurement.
{"fragment": "RhCl(PF3)2", "formula": "RhP2ClF6", "covered_by": "O*, 14 in the cell, or 7.9 a nm²", "face": "Rh(211)", "about": "Part of a network of reactions for the thermal atomic layer deposition of Rh on itself. The slab was cut from the crystal at rev-vdW-DF2's lattice (a = 3.811 Å), and is 8.4 Å thick, with its lowest 50% of atoms held. It has (111) terraces three atoms wide, between (100) steps. In rev-vdW-DF2's tests of this slab with Cl, CO and an adatom, a finer k-mesh than the energies' moved an energy of adsorption by up to 0.02 eV (1.3%), a wider cell (where the site was the same) by 0.006 eV (0.4%), and more held layers by 0.03 eV (1.7%), where the percentages are of those energies' mean size. The clean slab has no moment in rev-vdW-DF2, but r²SCAN+rVV10 has a magnetic state that is 2 meV an atom lower, which isn't used.", "method": "Plane-wave PAW DFT in our DFT code. rev-vdW-DF2 made the structures and vibrations, from starts that learned potentials proposed, and r²SCAN+rVV10, optB88-vdW and RPBE are single points on those structures. optB88-vdW is close kin to rev-vdW-DF2, so their agreement shows little. RPBE has no dispersion, so it binds large fragments too weakly, to the slab and to each other. A star marks what is adsorbed. Energies are electronic, with no zero-point energy unless they say so. PET-MAD ran with D3 dispersion. The slab is Rh120, with its lowest 60 atoms held, in a cell of 1.78 nm² by 27.5 Å, with a dipole correction. Its k-mesh is 2×2 shifted for structures and 2×2 shifted for energies, which are extrapolated from a Gaussian smearing of 0.2 eV. Each energy had a search for lower electronic states. rev-vdW-DF2's also tested for a magnet, and the other methods have spin only where it found one. In a bond or a structure the slab's atoms are marked (s) and the layer's (l), and z is from the slab's highest atom under the layer alone. Atoms count as bonded within 1.22 times the sum of their covalent radii plus 0.1 Å, and hollows of different stacking aren't told apart. Wavenumbers are with the slab held still, so by the reduced mass the stretch of a bond to one of its atoms is too low, by up to about half where that atom is much the lighter. The layer is held still too, so the stretch of a heavy atom's bond to one of its light atoms can be several times too low. The layer's copies are spectators, and whatever the equation names is added to them. Every structure has that same count, which stay whole on the slab but are arranged anew, and its energy is taken against the layer alone, as its own search arranged it, which needn't be the lowest way. What is added can squeeze the spectators into the rest of a small cell, which can cost more than on a wide face at this coverage. Only a metal atom that is added, bare or in a complex, may bond to spectators, and not if one of its ligands is their like. Any other bond to one counts as another species, and so as another step. Whether such a layer would form, or last at a process's temperature, isn't tested here.", "the_layer_alone_in_rev-vdW-DF2": {"copies_by_their_bonds": {"O to 3 Rh": 13, "O to 2 Rh": 1}}, "known_errors": ["Against 9 binding energies of H, O and small molecules on Ru, Rh and Ir, derived from measurements, the mean absolute error was 0.33 eV (29% of the mean size) in rev-vdW-DF2, 0.49 (43%) in r²SCAN+rVV10, 0.33 (29%) in optB88-vdW and 0.29 (25%) in RPBE. In rev-vdW-DF2, all of them were too strong. RPBE's error is mostly that of NH₃ and two alkanes, which it binds too weakly or not at all. In rev-vdW-DF2, 7 differences between them of over 0.2 eV (0.61 on average) were 25% off, and 100% had the right sign. So rev-vdW-DF2 missed our pass mark (0.2 eV and 25%, with differences under 50% off and 85% right in sign). Trends between faces are barely tested. No measured case had a halogen, a precursor or a large ligand, or was on Mo or a compound.", "In all 26 whole reactions that were checked against tabulated enthalpies (of metal halides, carbonyls and RuO₄), all four methods put the way from the gaseous precursor to the film too far uphill, by a mean 1.6 to 1.9 eV a molecule (47% to 57% of the mean size). Their spread doesn't show this error, and how it's shared among the steps is unknown.", "That check is of clean faces. Among spectators only two values were checked, water's binding among O on Ru and CO's barrier to burning among O on Rh (with 0.44 of a layer, against the measured 0.5), and the mean absolute error was 0.18 eV (20% of the mean size) in rev-vdW-DF2, 0.33 (37%) in r²SCAN+rVV10, 0.18 (21%) in optB88-vdW and 0.27 (30%) in RPBE. These are too few for a pass.", "A lower arrangement may exist. A fragment that is no step's reactant has seldom had such a start.", "Of 161 random states and tops on covered faces, a search twice as long from another seed found one lower by over 0.1 eV for 29 (18%), by 1.12 eV at most, and only a higher one for 25. It found one for 1 of the 2 that had none.", "In 14 random cases with no spin in the narrower cells, VASP's r²SCAN+rVV10 gave the saddles' heights over their two ends within 0.008 eV of this program's on average (1.0% of their mean size), and 0.04 eV at worst."], "search": "The learned potential PET-MAD relaxed 112 starts, and then 64 changes to the lowest. The starts brought the free molecule down onto the layer or into a hole in it, or took its poses from the clean face, so a lower form may lie behind a barrier. One more had DFT's state on the clean face, held while the spectators settled. Some were set aside, as it broke up (12 starts); two spectators came within bonding distance (2 starts). Another learned potential relaxed the lowest again. DFT relaxed 5 of the proposed structures.", "reaction": "RhCl(PF3)2(g) → RhCl(PF3)2*", "its_energy_eV": {"covered": {"rev-vdW-DF2": -2.67, "r²SCAN+rVV10": -3.17, "optB88-vdW": -2.69, "RPBE": -0.59, "range": "2.58 eV, 113% of their mean size (0.50 eV without RPBE)", "signs": "agree"}, "clean": {"rev-vdW-DF2": -4.24, "r²SCAN+rVV10": -4.8, "optB88-vdW": -4.23, "RPBE": -2.22}}, "rise_from_the_clean_face_eV": {"rev-vdW-DF2": 1.57, "r²SCAN+rVV10": 1.63, "optB88-vdW": 1.53, "RPBE": 1.63, "range": "0.10 eV, 6% of their mean size (0.10 eV without RPBE)", "signs": "agree"}, "entrance": "PET-MAD pressed the molecule through the layer onto the slab and lifted it off in several ways, and DFT relaxed only the highest point of the lowest one or two, with the height of its centre held and springs that keep its bonds from stretching far, which can raise it. A point whose layer then moved by over 0.8 Å is passed over, so the easiest way in may be lower. It lay 2.6 Å from the slab, and at 0.55 eV against the free molecule in rev-vdW-DF2. It was still 1.4 Å above the layer there, so that energy probably comes from bending the molecule or rearranging the layer, which weren't told apart. It may be a real cost of getting ready to bind, or may be the search's. The layer moved by up to 0.3 Å in that relaxation, so a point further in may lie higher.", "in_rev-vdW-DF2": {"bonded": "Rh to 5 Rh; Cl to 2 Rh; P to 1 Rh", "bonded_on_the_clean_face": "Rh to 5 Rh; Cl to 3 Rh; P to 1 Rh", "bonds_to_the_slab_Å": {"Rh1–Rh(s)": [2.62, 2.7, 2.73, 2.79, 2.82], "Cl2–Rh(s)": [2.46, 2.52], "P4–Rh(s)": [2.46]}, "own_bonds_Å": {"Rh1–Cl2": 2.46, "Rh1–P4": 2.28, "F3–P4": 1.6, "P4–F5": 1.61, "P4–F6": 1.57, "Rh1–P8": 2.2, "F7–P8": 1.57, "P8–F9": 1.57, "P8–F10": 1.57}, "bader_charge_e": -0.16, "bader_charges_e": {"Rh1": 0.03, "Cl2": -0.35, "F3": -0.79, "P4": 2.37, "F5": -0.78, "F6": -0.78, "F7": -0.78, "P8": 2.5, "F9": -0.8, "F10": -0.78}, "work_function_eV": {"the_layer_alone": 5.82, "with_it": 6.01}, "wavenumbers_cm-1": "34 41 49 67 72 83 99 104 126 132 174 181 189 194 206 235 237 258 311 350 354 391 480 490 729 747 822 837 851 858", "to_the_nearest_spectators_Å": ["F9–O(l) 3.02", "Cl2–O(l) 3.15", "Cl2–O(l) 3.25"], "structure_Å": "Rh1 0.00 0.00 0.69; Cl2 1.85 1.57 1.12; F3 -1.78 2.70 2.15; P4 -1.42 1.15 2.06; F5 -0.47 1.25 3.35; F6 -2.61 0.49 2.85; F7 1.76 -1.09 3.17; P8 0.57 -1.47 2.22; F9 1.02 -2.93 1.84; F10 -0.50 -1.84 3.31; Rh(s) -0.24 1.24 -1.72; Rh(s) 0.31 -1.38 -1.75; Rh(s) 2.18 0.37 -1.01; Rh(s) -1.74 -1.73 -0.21; Rh(s) -2.39 0.89 -0.19; Rh(s) 1.67 3.00 -0.95; O(l) -0.11 -5.57 0.94; O(l) 0.20 3.99 -0.05; O(l) 4.44 3.53 1.15"}, "doubts": ["Some of these results are doubtful; see the notes after them."], "notes_on_the_results": {"doubts": ["RhCl(PF3)2*, with the layer, moves an atom of the slab by about 0.85 Å, so it doesn't simply lie on the face as that was cut.", "On PET-MAD 12 of 112 starts of RhCl(PF3)2* broke up, so it may split where it reaches the slab, as most of those starts put it in a ready hole in the layer. Its state is only the lowest that stayed whole.", "RhCl(PF3)2* on the clean face is 0.16 eV higher in rev-vdW-DF2 in the lowest pose found with no bond past the usual limit.", "In rev-vdW-DF2 3 of 5 starts of RhCl(PF3)2* on the clean face didn't stay as they were. The lowest of those became Rh(PF3)* + PF3* + Cl*, 0.68 eV below the given state, which may be short-lived.", "On PET-MAD 63 of 112 starts of RhCl(PF3)2* on the clean face broke up, so it may split as it lands. Its state is only the lowest that stayed whole."]}, "run_times": ["a search for a fragment's layers with the learned potential PET-MAD (160 atoms): 5,590 s on 16 vCPUs (Intel Xeon).", "anneals by molecular dynamics, and relaxations with a learned potential, and not DFT (134 atoms): 45 s on one shared H100.", "relaxations with a learned potential, and not DFT, 2 runs (134 to 144 atoms): 1 to 3 s each on one shared H100.", "rev-vdW-DF2 relaxation of a slab in our DFT code, 10 runs (134 to 144 atoms): 206 to 2,974 s each on 16 vCPUs (AMD EPYC, Intel Xeon).", "rev-vdW-DF2 single point on a slab in our DFT code, with a search for lower electronic states, 6 runs (134 to 144 atoms): 84 to 808 s each on 16 vCPUs (AMD EPYC, Intel Xeon).", "a search for a fragment's poses with the learned potential PET-MAD (130 atoms): 2,266 s on 16 vCPUs (AMD EPYC).", "a search for a fragment's poses among spectators with the learned potential PET-MAD (144 atoms): 3,944 s on 16 vCPUs (Intel Xeon).", "a search for spectators' places around a held fragment with the learned potential PET-MAD (144 atoms): 218 s on 16 vCPUs (AMD EPYC).", "r²SCAN+rVV10 single point on a slab in our DFT code, with a search for lower electronic states, 4 runs (134 to 144 atoms): 312 to 945 s each on 16 vCPUs (AMD EPYC, Intel Xeon).", "optB88-vdW single point on a slab in our DFT code, with a search for lower electronic states, 4 runs (134 to 144 atoms): 98 to 460 s each on 16 vCPUs (AMD EPYC, Intel Xeon).", "RPBE single point on a slab in our DFT code, with a search for lower electronic states, 4 runs (134 to 144 atoms): 69 to 148 s each on 16 vCPUs (AMD EPYC, Intel Xeon).", "rev-vdW-DF2 force constants of an adsorbate by finite differences in our DFT code, 2 runs (144 atoms): 1,659 to 1,780 s each on 16 vCPUs (AMD EPYC).", "rev-vdW-DF2 relaxation with a molecule's height held in our DFT code, with the learned potential PET-MAD choosing the steps, 2 runs (144 atoms): 723 to 729 s each on 16 vCPUs (AMD EPYC).", "a run of our DFT code that needed more memory (144 atoms): 986 s on 16 vCPUs (Intel Xeon).", "rev-vdW-DF2 single point on a slab in our DFT code, with a search for lower electronic states (144 atoms): 418 s on 32 vCPUs (AMD EPYC)."]}